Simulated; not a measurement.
{"formula": "Sc2Co2Si", "space_group": "C2/c", "property": "relaxed structure and formation energy", "method": {"name": "r²SCAN", "program": "dft", "known_error": "On magnetic metals in our tests, it missed measured formation enthalpies by 0.08 eV per atom and volumes by 2% on average. Its competing phases and elements may have used any of our builds. Put on one zero, their energies agreed within 0.13 meV per atom in nine of ten, but about one magnetic run in fifty ended in another state."}, "notes": ["A learned potential took the relaxation's first steps, and DFT finished it. No distortion of lower symmetry was looked for, except any that an order of spins or orbitals brings, so the crystal may be unstable against one.", "The hull is built from a list of measured and predicted phases of these elements, in the same method. Most of those were relaxed by a learned potential and then loosely by DFT, which in a few left the potential's cell as it was.", "In our tests the cohesive energies of 22 transition metals missed by 0.4 eV per atom on average, and a compound carries its elements' errors in proportion.", "The states at the Fermi level are averaged over about 0.1 eV.", "The formation energy is relative to hcp Sc (ferromagnetic in r²SCAN, unlike the real metal; the moments lower that metal by about 40 meV per Sc atom), ferromagnetic fcc Co (lower in r²SCAN than its usual form) and diamond Si.", "Our list of phases has no other structure of this formula, so none was compared.", "r²SCAN puts the magnetic metals Cr, Fe and Co too low in energy beside many of their compounds, so one that has been made can seem unstable, most of all where that element is among its competing phases. In our tests, the formation energies of CoSb, Co₂P, Zr₂Co, HfCo₂, FeGe, FeSi and Cr₃Si lay about 0.1 to 0.2 eV per atom above measured ones, but those of Pt's alloys with Cr or Fe (CrPt₃, FePt, FePt₃ and Fe₃Pt) lay about as far below.", "r²SCAN can give a metal moments that are too large, or that the real one lacks, and can choose the wrong order."], "values": {"formation_energy_eV_per_atom": -0.509, "energy_above_hull_meV_per_atom": 80, "cohesive_energy_eV_per_atom": 4.94, "band_gap_eV": 0.0, "states_at_fermi_level_per_eV_per_atom": 0.46, "unenhanced_sommerfeld_coefficient_mJ_per_K2_per_mol_of_atoms": 1.07, "density_g_per_cm3": 5.16, "volume_Å3_per_atom": 15.18, "magnetic_order": "antiferromagnetic", "kind_of_order_is_decided_in_this_method": true, "net_moment_μB_per_formula_unit": 0.0, "dimensions_of_bonding": 3, "is_polar": false, "nearest_neighbours_Å": {"Co–Co": 2.26, "Co–Si": 2.35, "Sc–Co": 2.67}, "neighbours": {"Sc": "6 Co at 2.67 to 2.78 Å, 4 Si at 2.94 to 3.07 Å and 5 Sc at 3.22 to 3.26 Å", "Co": "2 Co at 2.26 and 2.75 Å, 2 Si at 2.35 and 2.36 Å and 6 Sc at 2.67 to 2.78 Å", "Si": "4 Co (2 at 2.35 and 2 at 2.36 Å) and 8 Sc at 2.94 to 3.07 Å [distorted icosahedron]"}, "shortest_distances_of_other_pairs_Å": {"Si–Si": 3.81}, "lowest_mixture_of_other_formulas": [{"formula": "ScCoSi", "space_group": "Pnma", "share_of_atoms": 0.6, "formation_energy_eV_per_atom": -0.785, "structure_is_from": "the Materials Project"}, {"formula": "ScCo", "space_group": "Pm-3m", "share_of_atoms": 0.4, "formation_energy_eV_per_atom": -0.295, "structure_is_from": "the Materials Project"}], "energy_above_that_mixture_meV_per_atom": 80}, "structure": {"cell": {"a": 8.654, "b": 5.052, "c": 7.147, "beta": 103.69}, "sites": [["Sc", "8f", 0.148, 0.1468, 0.1471], ["Co", "8f", 0.1365, 0.3585, 0.5029], ["Si", "4e", 0, 0.6315, 0.25]], "relaxed_in": "r²SCAN", "before_relaxation": {"source": "a calculated one from the Alexandria database", "space_group": "C2/c", "cell": {"a": 8.839, "b": 5.047, "c": 7.028, "beta": 103.4}, "sites": [["Sc", "8f", 0.1484, 0.1442, 0.1479], ["Co", "8f", 0.1336, 0.3614, 0.5024], ["Si", "4e", 0, 0.6355, 0.25]]}}, "notes_on_the_results": {"notes": ["The relaxed crystal is itself among the listed phases, one from Alexandria."]}, "run_times": {"relaxation_and_ground_state": ["The learned potential PET-OMat, first guess at the structure, which DFT may not use (10 atoms): 11 s on 4 vCPUs (Intel Xeon).", "r²SCAN single point, 4 runs (10 atoms): from 12 s (72 k-points, spin-polarised) to 3.9 min (588 k-points, spin-polarised) on 4 vCPUs, summing to 5.6 min.", "r²SCAN single point, 9 runs (spin-polarised, light settings): from 13 s (10 atoms, 300 k-points) to 47 s (20 atoms, 160 k-points) on 16 vCPUs (AMD EPYC), summing to 3.3 min.", "r²SCAN relaxation, 3 runs (10 atoms, 240 k-points): from 25 s (6 steps) to 1.8 min (spin-polarised, 8 steps) on 4 vCPUs, summing to 3.4 min.", "r²SCAN relaxation, 2 runs (spin-polarised): 38 s (10 atoms, 240 k-points, 5 steps) and 1.9 min (20 atoms, 144 k-points, 6 steps) on 16 vCPUs (AMD EPYC).", "r²SCAN single point, 2 runs (10 atoms, 300 k-points, spin-polarised, light settings): 88 to 98 s each on 16 vCPUs (AMD EPYC).", "r²SCAN single point with band energies, 2 runs (10 atoms, 588 k-points, spin-polarised): 1.9 min (bands at 362 k-points) and 2.4 min (bands at 363 k-points) on 4 vCPUs (Intel Xeon 6975P-C).", "Together these used 3.3 vCPU-hours."]}}